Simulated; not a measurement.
{"formula": "CaCuBi", "space_group": "P6_3/mmc", "property": "Bader charges", "method": {"name": "r²SCAN+rVV10, with Bader's analysis of the density", "program": "our DFT code", "known_error": "In our tests on over 100 crystals, our DFT code's and VASP's mean charges of an element differed by 0.01 e in the median, and by about 0.3 e at most, in perchlorates, where our DFT code's match a calculation with all the electrons."}, "notes": ["A Bader charge is not an oxidation state: in a salt it's usually smaller, and in an alloy it also counts how the atoms share the space.", "Our own script averages the atoms' charges, and gives any maximum of the density on a bond between two like atoms of a non-metal or metalloid to those atoms.", "Electrons between the atoms, as in an electride, count as an atom's unless the density has a maximum there.", "The values leave out spin–orbit coupling."], "caution": "The crystal's structure or ground state is in some doubt; see the notes after the results.", "structure": {"cell": {"a": 4.537, "c": 8.201}, "sites": [["Ca", "2a", 0, 0, 0], ["Cu", "2c", "1/3", "2/3", 0.25], ["Bi", "2d", "1/3", "2/3", 0.75]], "relaxed_in": "r²SCAN+rVV10", "starting_structure": "a calculated one from the Materials Project"}, "values": {"mean_charges_e": {"Ca": 1.42, "Cu": -0.28, "Bi": -1.13}, "mean_basin_volumes_Å3": {"Ca": 14.8, "Cu": 20.0, "Bi": 38.3}}, "ground_state": {"method": "r²SCAN+rVV10", "program": "our DFT code", "energy_above_hull_meV_per_atom": 53, "magnetic_order": "none"}, "notes_on_the_results": {"notes": ["The remaining notes are on the crystal's structure and ground state.", "The ground state's bands, in r²SCAN+rVV10, touch or overlap only slightly, and that functional can close a real gap.", "Spin–orbit coupling takes the ground state's density of states at the Fermi level from 0.03 to 0.06 per eV per atom."]}, "run_times": {"this_property": ["Our DFT code, r²SCAN+rVV10 single point with Bader charges (6 atoms, 726 k-points): 13 s on 4 vCPUs (AMD EPYC)."]}}